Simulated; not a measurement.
{"formula": "Sr2CuRhO5", "space_group": "Cmc2_1", "property": "a calculation that gave no result", "of": {"calculation": "the phonons' Boltzmann equation", "settings": {"functional": "r2SCAN", "temperature": 300, "grain": 100}}, "method": {"name": "the phonons' Boltzmann equation, for the crystal as relaxed in r²SCAN", "program": "dft"}, "notes": ["The remaining notes are on the crystal's structure and ground state.", "r²SCAN binds monovalent Cu in oxides too weakly against divalent Cu and the metal, by about 0.1 eV for each Cu atom in our test against measurement. So it makes Cu₂O unstable against CuO and Cu, though the real one is stable.", "r²SCAN can choose the wrong magnetic order, or give one to a crystal that really has none."], "caution": "Some of these results are doubtful; see the notes after them.", "structure": {"cell": {"a": 3.322, "b": 14.542, "c": 9.626}, "sites": [["Sr", "4a", 0, 0.1221, 0], ["Sr", "4a", 0, 0.1254, 0.3988], ["Cu", "4a", 0, 0.4616, 0.2291], ["Rh", "4a", 0, 0.2124, 0.6943], ["O", "4a", 0, 0.0725, 0.6745], ["O", "4a", 0, 0.2894, 0.0644], ["O", "4a", 0, 0.293, 0.3238], ["O", "4a", 0, 0.3476, 0.6968], ["O", "4a", 0, 0.4958, 0.4152]], "relaxed_in": "r²SCAN", "starting_structure": "a calculated one from the Alexandria database"}, "ground_state": {"method": "r²SCAN", "program": "dft", "energy_above_hull_meV_per_atom": 87, "magnetic_order": "antiferromagnetic"}, "notes_on_the_results": {"notes": ["Those differ slightly, which adds to the error of any difference between the runs, and can by itself fail a check.", "The conductivity isn't settled, since in 1 of the first 2 pairs of displaced supercells the electrons settled with other magnetic moments than the crystal's at rest. The supercells have other k-points and another smearing than the ground state, which can change a metal's moments too.", "The remaining notes are on the crystal's structure and ground state.", "In its magnetic order, a distortion strains the crystal by up to 0.2% and shifts atoms by up to 0.04 Å, which is averaged out in the structure that is given.", "Without a U, the gap in r²SCAN of a compound with moments on an open d shell can be several times too narrow.", "The ground state leaves out spin–orbit coupling, which is strong on Rh, and can change or remove the moments, and with them the order and any gap."]}, "run_times": {"this_calculation": ["Drawing of randomly displaced supercells: 3 s on 4 vCPUs (AMD EPYC).", "r²SCAN single point, with its SCF unconverged, 5 runs (spin-polarised): from 79 min (108 atoms, 18 k-points) to 16 h (180 atoms, 12 k-points) on 16 vCPUs, summing to 40 h.", "r²SCAN single point, out of memory, 2 runs (180 atoms, 12 k-points, spin-polarised): 2 to 3 s each on 32 vCPUs (Intel Xeon).", "r²SCAN single point (108 atoms, 18 k-points, spin-polarised): 9.6 min on 16 vCPUs (Intel Xeon).", "r²SCAN single point (108 atoms, 18 k-points, spin-polarised): 67 min on 32 vCPUs (Intel Xeon).", "Together these used 671 vCPU-hours."]}}